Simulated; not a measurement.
{"step": "CO* → C* + O*", "face": "HfN(100)", "about": "Part of a network of reactions for the thermal atomic layer deposition of HfN on itself. The slab was cut from the crystal at rev-vdW-DF2's lattice (a = 4.529 Å), and is 6.9 Å thick, with its lowest 50% of atoms held and Hf and N outermost. In rev-vdW-DF2 it had the lowest surface energy of 6 endings with the film's own formula, of 6 low-index faces that aren't polar, each in its smallest cell. In rev-vdW-DF2's tests of this slab with Cl, CO and an adatom, a finer k-mesh than the energies' moved an energy of adsorption by up to 0.02 eV (1.1%), a wider cell (where the site was the same) by 0.01 eV (0.6%), and more held layers by 0.07 eV (3.0%), where the percentages are of those energies' mean size. Its low work function can bring the program's warning of density in the vacuum, but 7.5 Å more vacuum moved the energies of NH₃, NH₂ and Br by at most 0.001 eV (0.1% of their binding). Vibrations are taken on a rigid slab, so by the reduced mass the stretch of a bond to one of its N, other than H's, can be a quarter or more too low.", "method": "Plane-wave PAW DFT in our DFT code. rev-vdW-DF2 made the structures and vibrations, from starts that learned potentials proposed, and r²SCAN+rVV10, optB88-vdW and RPBE are single points on those structures. optB88-vdW is close kin to rev-vdW-DF2, so their agreement shows little, and RPBE has no dispersion, so it binds large fragments too weakly. A star marks what is adsorbed. Each fragment is alone in its cell on a clean face, where a film that grows is crowded and rough. Energies are electronic, with no zero-point energy unless they say so. The slab is Hf40N40, with its lowest 40 atoms held, in a cell of 1.03 nm² by 22.5 Å, with a dipole correction. Its k-mesh is 2×2 shifted for structures and 3×3 for energies, which are extrapolated from a Gaussian smearing of 0.2 eV. Each energy had a search for lower electronic states. rev-vdW-DF2's also tested for a magnet, and the other methods have spin only where it found one. Wavenumbers are with the slab held still, so by the reduced mass the stretch of a bond to one of its atoms is too low, by up to about half where that atom is much the lighter. Reactants and products are each at their lowest found, and apart, from runs that aren't among those timed here. Free molecules and solids were relaxed in rev-vdW-DF2 too, in cells and meshes of their own, and each method has one cutoff for them and the slab. Atoms count as bonded within 1.22 times the sum of their covalent radii plus 0.1 Å, and hollows of different stacking aren't told apart.", "search": "The learned potential PET-MAD began 18 scans and 40 guesses with the bonds half made, and refined the lowest, which it also tried at 24 other places. Another learned potential climbed from 32 copies of the lowest tops. DFT tried 1 of the lowest paths, and a lower one may exist. Moves between sites and conformers are taken to be faster than the step. One calculator jumped between all these structures, which is the likely cause of any warning on its trajectory's energy.", "known_errors": ["Against 15 barriers of small molecules on Ru, Rh, Ir and NiAl, derived from measurements (three are those of functionals that match molecular beams, one of them RPBE), the mean absolute error was 0.41 eV (46% of the mean size) in rev-vdW-DF2, 0.50 (55%) in r²SCAN+rVV10, 0.35 (39%) in optB88-vdW and 0.16 (18%) in RPBE. On average rev-vdW-DF2 put the 7 from the gas 0.56 eV (77%) too low, the 5 splittings on the surface 0.29 eV (31%) too low and the 3 recombinations 0.28 eV (22%) too high. In rev-vdW-DF2, 29 differences between them of over 0.2 eV (0.87 on average) were 58% off, and 86% had the right sign. So rev-vdW-DF2 missed our pass mark (0.2 eV and 25%, with differences under 50% off and 85% right in sign). RPBE met it. Trends between faces are barely tested. No measured case had a halogen, a precursor or a large ligand, or was on Mo or a silicide.", "A random 162 steps were searched again on PET-MAD alone, about three times as hard and from another seed. In rev-vdW-DF2 its top was over 0.1 eV lower (about 14% of a typical barrier) in 24, and that much higher in 11. Only 10 of the lower ones were converged saddles that lead to the products, and those were at most 0.5 eV lower.", "As a test of the program alone, VASP made r²SCAN+rVV10 single points on the same structures for 1099 steps of smaller fragments without spin. Its barriers differed from our DFT code's by a mean 0.004 eV (0.6% of their mean size), and by at most 0.03."], "outcome": "The top is a saddle that was converged on DFT's forces, with a negative curvature along its mode. DFT relaxations from its two sides gave the structures before and after it. Those could stop at 0.05 eV/Å, so either may be a shelf and no true minimum.", "top_above_the_reactants_eV": {"rev-vdW-DF2": 0.86, "r²SCAN+rVV10": 0.59, "optB88-vdW": 0.84, "RPBE": 1.23, "range": "0.64 eV, 73% of their mean size (0.27 eV without RPBE)"}, "top_above_the_free_molecule_eV": {"rev-vdW-DF2": -0.3, "r²SCAN+rVV10": -0.69, "optB88-vdW": -0.38, "RPBE": 0.4, "range": "1.09 eV, 246% of their mean size (0.39 eV without RPBE)", "signs": "differ, but only by RPBE's"}, "reaction_energy_eV": {"rev-vdW-DF2": -0.11, "r²SCAN+rVV10": -0.6, "optB88-vdW": -0.25, "RPBE": -0.1, "range": "0.50 eV, 189% of their mean size (0.49 eV without RPBE)", "signs": "agree"}, "rates": {"about": "By transition-state theory, at kT/h over the highest in free energy of the top and the two sides, with no tunnelling, diffusion or count of equivalent paths. Where two fragments meet, a constant is per site, and is to be multiplied by both coverages. The adsorbate's atoms vibrate harmonically on a rigid slab, with imaginary modes and those under 50 cm⁻¹ raised to that, which understates the entropy of what is loosely bound.", "°C": [200, 300, 400], "forward": {"rev-vdW-DF2_zero_point_change_to_the_top_eV": -0.04, "rev-vdW-DF2_prefactor_over_the_top_at_300_°C_per_s": "2.3e+11", "log10_rate_constant_per_s": {"rev-vdW-DF2": [2.6, 4.1, 5.2], "r²SCAN+rVV10": [5.5, 6.5, 7.2], "optB88-vdW": [2.9, 4.3, 5.4], "RPBE": [-1.4, 0.9, 2.4], "range": [6.9, 5.6, 4.8], "range_without_RPBE": [2.9, 2.4, 2.0]}}, "backward": {"rev-vdW-DF2_zero_point_change_to_the_top_eV": -0.01, "rev-vdW-DF2_prefactor_over_the_top_at_300_°C_per_s": "1.8e+12", "log10_rate_constant_per_s": {"rev-vdW-DF2": [2.0, 3.8, 5.0], "r²SCAN+rVV10": [-0.4, 1.8, 3.3], "optB88-vdW": [0.7, 2.7, 4.2], "RPBE": [-1.9, 0.6, 2.3], "range": [3.9, 3.2, 2.7], "range_without_RPBE": [2.4, 2.0, 1.7]}}, "from_the_gas": {"about": "Of an ideal gas that is trapped at every collision, and then either leaves or takes this step, on 15 sites a nm².", "collisions_per_site_and_s_at_10_Pa": [15000.0, 14000.0, 13000.0], "log10_chance_per_collision": {"rev-vdW-DF2": [-1.0, -1.4, -1.8], "r²SCAN+rVV10": [0.0, 0.0, 0.0], "optB88-vdW": [-0.4, -0.8, -1.2], "RPBE": [-8.4, -7.6, -7.0], "range": [8.4, 7.6, 7.0], "range_without_RPBE": [1.0, 1.4, 1.8]}}}, "in_rev-vdW-DF2": {"apart": {"CO*": "C to 1 Hf", "C*": "C to 4 Hf and 1 N", "O*": "O to 1 Hf"}, "along_the_path": {"before": {"eV_against_the_top_on_the_structures_mesh": -0.41, "parting_C1–O2_Å": 1.43, "bonded": "C to 4 Hf and 1 N; O to 2 Hf"}, "top": {"eV_against_the_top_on_the_structures_mesh": 0.0, "parting_C1–O2_Å": 2.0, "bonded": "C to 4 Hf and 1 N; O to 2 Hf"}, "after": {"eV_against_the_top_on_the_structures_mesh": -0.12, "parting_C1–O2_Å": 2.46, "bonded": "C to 4 Hf and 1 N; O to 2 Hf"}}, "at_the_top": {"bonds_to_the_slab_Å": {"C1–N(s)": [1.4], "C1–Hf(s)": [2.31, 2.31, 2.7, 2.72], "O2–Hf(s)": [2.11, 2.11]}, "bader_charge_e": -1.35, "bader_charges_e": {"C1": -0.28, "O2": -1.08}, "work_function_eV": {"clean": 2.87, "with_it": 3.35}, "d_band_centre_of_the_bonded_atoms_when_clean_eV": 1.44, "largest_move_of_a_slab_atom_Å": 0.32, "wavenumbers_cm-1": "241i 309 331 435 499 762", "structure_Å": "C1 0.00 0.00 1.04; O2 -0.61 1.84 1.55; Hf(s) -1.19 -1.65 -0.06; Hf(s) 0.81 2.40 0.10; Hf(s) -2.10 1.46 0.10; Hf(s) 1.93 -0.62 -0.06; N(s) -0.12 0.34 -0.31"}}, "notes": ["No barrier was sought between the gas and its adsorbed state."], "run_times": ["a search for a fragment's poses with the learned potential PET-MAD (82 atoms): 145 s on 16 vCPUs (Intel Xeon).", "a search for a step's saddles with the learned potential PET-MAD (82 atoms): 444 s on 16 vCPUs (Intel Xeon).", "rev-vdW-DF2 search for a saddle and its ends in our DFT code, with the learned potential PET-MAD choosing the steps (82 atoms): 710 s on 16 vCPUs (AMD EPYC).", "rev-vdW-DF2 relaxation of a slab in our DFT code (80 atoms): 41 s on 16 vCPUs (AMD EPYC).", "rev-vdW-DF2 single point on a slab in our DFT code, with a search for lower electronic states, 3 runs (80 to 82 atoms): 29 to 457 s each on 16 vCPUs (AMD EPYC).", "r²SCAN+rVV10 single point on a slab in our DFT code, with a search for lower electronic states, 2 runs (80 to 82 atoms): 188 to 399 s each on 16 vCPUs (AMD EPYC, Intel Xeon).", "optB88-vdW single point on a slab in our DFT code, with a search for lower electronic states, 2 runs (80 to 82 atoms): 128 to 164 s each on 16 vCPUs (AMD EPYC, Intel Xeon).", "RPBE single point on a slab in our DFT code, with a search for lower electronic states, 2 runs (80 to 82 atoms): 51 to 75 s each on 16 vCPUs (AMD EPYC).", "searches for saddles and their ends with a learned potential, and not DFT (82 atoms): 14 s on one shared H100.", "rev-vdW-DF2 force constants of an adsorbate by finite differences in our DFT code (82 atoms): 273 s on 16 vCPUs (AMD EPYC)."]}